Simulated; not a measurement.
{"formula": "Ag3VCl7", "space_group": "Cm", "property": "band gap", "method": {"name": "HSE06, without phonons or spin–orbit coupling", "program": "dft", "known_error": "In our tests on 44 magnetic insulators of 3d metals, HSE06 missed the measured gap, mostly an edge of absorption, by 0.7 eV on average, and was usually too wide."}, "notes": ["The least direct gap is taken within one spin.", "HSE06 can hold up moments and open a false gap in a compound that is really a metal, as many with one d electron or a mixed valence are.", "Coordinates of k are in the reciprocal axes of the conventional cell.", "The remaining notes are on the crystal's structure and ground state.", "r²SCAN+U+rVV10 can choose the wrong magnetic order, or give one to a crystal that really has none.", "A U can give moments to a compound with one d electron that really has none, as it does the metal SrVO₃, and VO₂, whose ions really pair."], "caution": "The crystal's structure or ground state is in some doubt; see the notes after the results.", "structure": {"cell": {"a": 11.91, "b": 7.163, "c": 7.502, "beta": 122.92}, "sites": [["Ag", "2a", 0, 0, 0], ["Ag", "4b", 0.0323, 0.2813, 0.4522], ["V", "2a", 0.638, 0, -0.0157], ["Cl", "2a", 0.1352, 0, 0.3959], ["Cl", "2a", 0.5232, 0, 0.1566], ["Cl", "2a", 0.7323, 0, 0.7709], ["Cl", "4b", -0.0209, 0.2738, 0.746], ["Cl", "4b", 0.2728, 0.2638, 0.1796]], "relaxed_in": "r²SCAN+U+rVV10 (U = 1 eV on V)", "starting_structure": "a calculated one from the Alexandria database"}, "values": {"band_gap_eV": 1.37, "gap_type": "indirect, but nearly direct", "valence_top_at": "zone-boundary point k = (0.5, 0.5, 0)", "conduction_bottom_at": "zone-boundary point k = (1, 0, −0.5)", "least_direct_gap_eV": 1.39, "least_direct_gap_at": "zone-boundary point k = (1, 0, 0)", "sizes_of_the_largest_moments_within_atomic_spheres_μB": {"V": 0.99}}, "ground_state": {"method": "r²SCAN+U+rVV10", "program": "dft", "energy_above_hull_meV_per_atom": 79, "band_gap_eV": 0.42, "magnetic_order": "ferromagnetic"}, "notes_on_the_results": {"notes": ["Both edges belong to the majority spin.", "The remaining notes are on the crystal's structure and ground state.", "The crystal's relaxation moved far from the starting structure."]}, "run_times": {"this_property": ["HSE06 single point with band energies (11 atoms, 3×3×3 k-mesh, bands at 7 k-points, spin-polarised): 91 s on 16 vCPUs (Intel Xeon)."]}}